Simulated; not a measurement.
{"material": "ZrO2 with Sc on 6.25% of the cation sites and compensating vacancies on 1.56% of the O sites, as a (001) film at -3% biaxial strain", "wanted": "its permittivity, stiffness and piezoelectric constants", "series": ["Fluorite oxides with 2 Sc on cation sites and 1 anion vacancy, in a cell of 32 formula units, as a (001) film at -3% strain: the host changes", "ZrO2 with 2 X on cation sites and 1 anion vacancy, in a cell of 32 formula units, as a (001) film at -3% strain: the element X changes", "ZrO2 with 2 Sc on cation sites and 1 anion vacancy, in a cell of 32 formula units, as a (001) film: the strain changes"], "method": "Plane-wave PAW DFT in our DFT code, at 0 K, in a neutral periodic cell of 32 formula units, Zr30Sc2O63, with a smooth cutoff centred at 570 eV (510 in HSE06). Structures were searched with the learned potential PET-MAD, and relaxed on the forces of r²SCAN+rVV10. The cations are in one fixed quasi-random arrangement. Vacancies and guest anions are on the lowest sites that a search of each stress-free phase found. The search for the tetragonal phase leans against forms in which Hf and Zr lose their eighth bond, so such a form can lie lower. The film is a bulk cell with no surfaces, whose plane is held at this strain from the same composition's stress-free polar phase (positive is tensile). It can stretch and shear out of that plane. The other phases are clamped to that plane, each in the lowest of the orientations that fit it best. One that wasn't found may last in an orientation that fits less well. Values in r²SCAN, PBEsol and LDA are each relaxed again in that functional, on its own lattice. Gaps are between the last filled and the first empty level on four k-points that include Γ, after a search for lower electronic states, and HSE06's are on the r²SCAN+rVV10 structures. Optical permittivities and Born charges are by perturbation theory, on k-points that our DFT code refines. The ions' harmonic response, the stiffness and the Berry phases are by finite differences on the k-point (¼, ¼, ¼).", "definitions": "Permittivities are relative and at fixed strain, stiffnesses are at fixed field, and piezoelectric constants are the proper ones. All are those of one domain, with no part from moving walls, hopping defects or a change of phase. Axes 1, 2 and 3 are x, y and z, which lie along or near each cell's a, b and c. In the polar phase a is the long axis, and c points along the polarisation as counted from the fluorite structure. The tetragonal phase has a cell like the fluorite's, and its fourfold axis is that of its largest shift, which is usually a. d33f is along the normal of the film, with the plane across it clamped. A mean is a third of the trace. Stiffnesses are the slopes of the stress in the strained state, and C13 is that of σ3. The effective polar frequency is that at which one vibration with all the Born charges' strength would give the ions' part of the permittivity. The shifts are means along axis 3, for a field or a strain along it, and linearity is tested only there. Coordinations are Hoppe's effective ones.", "known_errors": ["Mean errors of r²SCAN+rVV10 against measurements at room temperature, with marks that were set beforehand: monoclinic and polar fluorites' static permittivity, 17% on 4 values (mark 25%); bulk yttria-stabilised zirconia's static permittivity, 21% on 4 values (mark 20%) and 44% on 1 change with doping, which misses; doped tetragonal and cubic films' static permittivity, 41% on 6 values (mark 25%), which misses; yttria-stabilised zirconia's optical permittivity, 9% on 1 value (mark 10%).", "For HfO2 and its alloys alone, the sizes were off by these amounts: static permittivity −31 to +145% (8 values).", "For ZrO2 and its alloys alone, the sizes were off by these amounts: static permittivity −11 to +27% (6 values); optical permittivity +9% (1 value).", "Laboratories differ by up to about half on these permittivities. Stiffnesses, piezoelectric constants, strained films and uncompensated vacancies weren't checked against measurements.", "Against denser k-meshes, in one or two doped cells, the semilocal permittivities, stiffnesses and e33 moved by 0.2% at most, and the shears' e by under 2%, but the one k-point splits tetragonal HfO2's two equal principal values by up to 6%.", "In 16 polar cells VASP, along our DFT code's patterns of shifts, differed on average by 2.9% in the ions' part of ε33, 3.7% in e33 and 0.6% in C33.", "In 3 doped hafnias, the standard deviation between two or three quasi-random arrangements was 0 to 2% in the monoclinic phase's mean static permittivity, 1 to 5% in the polar one's, 18 to 39% in the tetragonal one's and 7 to 43% in e33.", "In 5 doped zirconias, the standard deviation between two or three quasi-random arrangements was 0 to 1% in the monoclinic phase's mean static permittivity, 1 to 10% in the polar one's, 2 to 7% in the tetragonal one's and 3 to 32% in e33."], "doubts": ["Some of these results are doubtful; see the notes after them."], "phases": {"polar orthorhombic (Pca2₁)": {"mean_static_permittivity": {"r²SCAN+rVV10": 23.1, "r²SCAN": 23.5, "PBEsol": 24.3, "LDA": 23.6}, "static_permittivity_normal_to_the_film": {"r²SCAN+rVV10": 27.2, "r²SCAN": 27.4, "PBEsol": 28.0, "LDA": 27.9}, "static_permittivity_11_22_33": {"r²SCAN+rVV10": [19.3, 22.8, 27.2], "r²SCAN": [19.7, 23.3, 27.4], "PBEsol": [20.4, 24.5, 28.0], "LDA": [19.4, 23.6, 27.9]}, "mean_optical_permittivity": {"r²SCAN+rVV10": 5.02, "r²SCAN": 5.0, "PBEsol": 5.48, "LDA": 5.46}, "e33_C_per_m2": {"r²SCAN+rVV10": -0.36, "r²SCAN": -0.13, "PBEsol": -0.3, "LDA": -0.56}, "e31_C_per_m2": {"r²SCAN+rVV10": -0.23, "r²SCAN": -0.34, "PBEsol": -0.16, "LDA": 0.27}, "e32_C_per_m2": {"r²SCAN+rVV10": -2.1, "r²SCAN": -1.98, "PBEsol": -1.98, "LDA": -2.1}, "e15_C_per_m2": {"r²SCAN+rVV10": 0.07, "r²SCAN": 0.04, "PBEsol": 0.07, "LDA": 0.15}, "e24_C_per_m2": {"r²SCAN+rVV10": 0.93, "r²SCAN": 0.92, "PBEsol": 0.98, "LDA": 1.08}, "d33f_pm_per_V": {"r²SCAN+rVV10": -0.85, "r²SCAN": -0.31, "PBEsol": -0.72, "LDA": -1.27}, "C11_C22_C33_GPa": {"r²SCAN+rVV10": [447, 383, 423], "r²SCAN": [440, 387, 423], "PBEsol": [431, 372, 411], "LDA": [447, 390, 434]}, "C23_C13_C12_GPa": {"r²SCAN+rVV10": [161, 144, 220], "r²SCAN": [161, 139, 212], "PBEsol": [158, 143, 214], "LDA": [168, 157, 236]}, "C44_C55_C66_GPa": {"r²SCAN+rVV10": [84, 96, 139], "r²SCAN": [83, 93, 136], "PBEsol": [77, 91, 132], "LDA": [77, 96, 138]}, "gap_eV": {"r²SCAN+rVV10": 3.75, "r²SCAN": 3.82, "PBEsol": 3.35, "LDA": 3.33, "HSE06": 4.88}, "lattice_constants_A": {"r²SCAN+rVV10": [5.102, 4.908, 5.2], "r²SCAN": [5.118, 4.919, 5.21], "PBEsol": [5.089, 4.898, 5.189], "LDA": [5.045, 4.865, 5.153]}, "what_explains_them_in_r²SCAN+rVV10": {"angles_deg": [89.9, 89.7, 90.0], "volume_per_cation_site_A3": 32.56, "density_g_per_cm3": 6.112, "by_element": {"Sc": {"coordination": 6.3, "bond_A": 2.112, "bader_charge_e": 2.1, "mean_born_charge_e": 3.96, "shift_against_O_pm_per_MV_per_cm": 1.07, "shift_against_O_pm_per_percent_of_strain": -0.63}, "Zr": {"coordination": 6.7, "bond_A": 2.119, "bader_charge_e": 2.68, "mean_born_charge_e": 5.36, "shift_against_O_pm_per_MV_per_cm": 0.9, "shift_against_O_pm_per_percent_of_strain": -0.55}, "O": {"coordination": 3.4, "bond_A": 2.117, "bader_charge_e": -1.34, "mean_born_charge_e": -2.68}}, "mean_stress_in_the_plane_GPa": -14.7, "anions'_mean_polar_shift_A": 0.294, "vacancies'_and_guest_anions'_sites": [{"what": "anion vacancy", "bonded_sites": ["Sc", "Zr", "Zr"], "nearest_dopant_A": 2.0}], "effective_polar_frequency_per_cm": 326, "ions'_part_of_the_permittivity_33": {"linear": 22.2, "between fields of ±1 MV/cm": 22.2}, "with_the_ions_clamped": {"e33_C_per_m2": 0.68, "C33_GPa": 445}, "ions'_part_of_e33_C_per_m2": {"linear": -1.04, "between strains of ±0.5%": -1.04}}}, "tetragonal (P4₂/nmc)": {"orientation": "It has its fourfold axis along the film's normal.", "mean_static_permittivity": {"r²SCAN+rVV10": 36.0, "r²SCAN": 40.2, "PBEsol": 38.4, "LDA": 32.3}, "static_permittivity_normal_to_the_film": {"r²SCAN+rVV10": 18.9, "r²SCAN": 18.8, "PBEsol": 20.4, "LDA": 20.9}, "static_permittivity's_principal_values": {"r²SCAN+rVV10": [18.9, 40.3, 48.7], "r²SCAN": [18.8, 45.3, 56.6], "PBEsol": [20.4, 42.9, 51.8], "LDA": [20.9, 35.4, 40.7]}, "mean_optical_permittivity": {"r²SCAN+rVV10": 5.06, "r²SCAN": 5.03, "PBEsol": 5.54, "LDA": 5.55}, "gap_eV": {"r²SCAN+rVV10": 4.34, "r²SCAN": 4.37, "PBEsol": 3.89, "LDA": 3.85, "HSE06": 5.47}, "lattice_constants_A": {"r²SCAN+rVV10": [5.102, 4.908, 5.219], "r²SCAN": [5.118, 4.919, 5.243], "PBEsol": [5.089, 4.898, 5.196], "LDA": [5.045, 4.865, 5.131]}, "share_of_Hf_and_Zr_with_eight_bonds_of_those_that_vacancies_allow": {"r²SCAN+rVV10": 1.0, "r²SCAN": 1.0, "PBEsol": 1.0, "LDA": 1.0}, "what_explains_them_in_r²SCAN+rVV10": {"volume_per_cation_site_A3": 32.68, "density_g_per_cm3": 6.089, "by_element": {"Sc": {"coordination": 6.1, "bond_A": 2.125, "bader_charge_e": 2.12, "mean_born_charge_e": 3.99, "shift_against_O_pm_per_MV_per_cm": 0.58}, "Zr": {"coordination": 6.7, "bond_A": 2.141, "bader_charge_e": 2.69, "mean_born_charge_e": 5.43, "shift_against_O_pm_per_MV_per_cm": 0.5}, "O": {"coordination": 3.4, "bond_A": 2.141, "bader_charge_e": -1.35, "mean_born_charge_e": -2.71}}, "mean_stress_in_the_plane_GPa": -8.6, "anions'_mean_tetragonal_shift_along_a_b_c_A": [0.0, 0.01, 0.24], "vacancies'_and_guest_anions'_sites": [{"what": "anion vacancy", "bonded_sites": ["Sc", "Zr", "Zr", "Zr"], "nearest_dopant_A": 2.0}], "effective_polar_frequency_per_cm": 249, "ions'_part_of_the_permittivity_33": {"linear": 14.1, "between fields of ±1 MV/cm": 14.1}}}, "monoclinic (P2₁/c)": {"orientation": "It has its long axis (when stress-free) along the film's normal and its twofold axis in the film's plane.", "mean_static_permittivity": {"r²SCAN+rVV10": 18.2, "r²SCAN": 18.5, "PBEsol": 19.0, "LDA": 18.0}, "static_permittivity_normal_to_the_film": {"r²SCAN+rVV10": 15.9, "r²SCAN": 16.1, "PBEsol": 16.4, "LDA": 15.7}, "static_permittivity's_principal_values": {"r²SCAN+rVV10": [15.7, 19.0, 19.8], "r²SCAN": [15.8, 19.4, 20.2], "PBEsol": [16.3, 19.8, 20.8], "LDA": [15.6, 18.7, 19.8]}, "mean_optical_permittivity": {"r²SCAN+rVV10": 4.87, "r²SCAN": 4.83, "PBEsol": 5.29, "LDA": 5.29}, "gap_eV": {"r²SCAN+rVV10": 3.94, "r²SCAN": 3.99, "PBEsol": 3.52, "LDA": 3.47, "HSE06": 5.08}, "lattice_constants_A": {"r²SCAN+rVV10": [5.102, 4.908, 5.413], "r²SCAN": [5.118, 4.919, 5.447], "PBEsol": [5.089, 4.898, 5.418], "LDA": [5.045, 4.865, 5.371]}, "what_explains_them_in_r²SCAN+rVV10": {"angles_deg": [97.6, 90.0, 90.0], "volume_per_cation_site_A3": 33.6, "density_g_per_cm3": 5.923, "by_element": {"Sc": {"coordination": 6.1, "bond_A": 2.1, "bader_charge_e": 2.1, "mean_born_charge_e": 3.93, "shift_against_O_pm_per_MV_per_cm": 0.49}, "Zr": {"coordination": 6.5, "bond_A": 2.111, "bader_charge_e": 2.67, "mean_born_charge_e": 5.29, "shift_against_O_pm_per_MV_per_cm": 0.44}, "O": {"coordination": 3.4, "bond_A": 2.11, "bader_charge_e": -1.34, "mean_born_charge_e": -2.64}}, "mean_stress_in_the_plane_GPa": -14.1, "vacancies'_and_guest_anions'_sites": [{"what": "anion vacancy", "bonded_sites": ["Sc", "Zr", "Zr"], "nearest_dopant_A": 2.0}], "effective_polar_frequency_per_cm": 375, "ions'_part_of_the_permittivity_33": {"linear": 11.2, "between fields of ±1 MV/cm": 11.3}}}}, "changes": {"from": "ZrO2 with Sc on 6.25% of the cation sites and compensating vacancies on 1.56% of the O sites, as a (001) film at 0% biaxial strain", "the polar phase's static permittivity normal to the film": {"r²SCAN+rVV10": -0.1, "r²SCAN": -0.7, "PBEsol": -0.1, "LDA": 1.4, "methods_agree_on_the_sign": "no"}, "the polar phase's e33, in C/m²": {"r²SCAN+rVV10": 1.07, "r²SCAN": 1.13, "PBEsol": 1.06, "LDA": 1.01, "methods_agree_on_the_sign": "yes"}, "the polar phase's d33 with its plane clamped, in pm/V": {"r²SCAN+rVV10": 2.92, "r²SCAN": 3.0, "PBEsol": 2.99, "LDA": 2.87, "methods_agree_on_the_sign": "yes"}, "the monoclinic phase's static permittivity normal to the film, with its long axis (when stress-free) along the film's normal and its twofold axis in the film's plane": {"r²SCAN+rVV10": -0.5, "r²SCAN": -0.7, "PBEsol": -0.7, "LDA": -0.4, "methods_agree_on_the_sign": "yes"}}, "r²SCAN+rVV10_structure_of_the_polar_phase": {"cell_A": [[10.205, 0.0, 0.0], [0.0, 9.816, 0.0], [0.047, 0.015, 10.399]], "fractional_positions": {"Sc": "0.9843 0.9936 0.9982; 0.7737 0.4725 0.7412", "Zr": "0.9827 0.9900 0.5030; 0.0130 0.7600 0.7554; 0.0169 0.7615 0.2510; 0.9804 0.4906 0.9991; 0.9837 0.4903 0.4998; 0.0172 0.2582 0.7513; 0.0173 0.2585 0.2479; 0.7659 0.9874 0.7506; 0.7690 0.9931 0.2513; 0.7444 0.7656 0.0142; 0.7348 0.7582 0.4993; 0.7671 0.4897 0.2532; 0.7362 0.2590 0.0016; 0.7342 0.2584 0.4992; 0.4860 0.9896 0.9941; 0.4835 0.9938 0.4962; 0.5000 0.7646 0.7386; 0.5154 0.7603 0.2487; 0.4873 0.4900 0.0019; 0.4852 0.4878 0.5020; 0.5187 0.2617 0.7519; 0.5159 0.2604 0.2495; 0.2604 0.9930 0.7501; 0.2658 0.9902 0.2472; 0.2310 0.7621 0.0013; 0.2302 0.7596 0.4990; 0.2680 0.4888 0.7515; 0.2665 0.4905 0.2499; 0.2321 0.2604 0.0023; 0.2332 0.2604 0.4995", "O": "0.8661 0.8553 0.8786; 0.8777 0.8480 0.6274; 0.8706 0.8530 0.3771; 0.8816 0.8546 0.1303; 0.9043 0.6007 0.8276; 0.8140 0.5849 0.5653; 0.9361 0.5882 0.3193; 0.8146 0.5886 0.0748; 0.8745 0.3467 0.8749; 0.8815 0.3485 0.6244; 0.8702 0.3518 0.3749; 0.8811 0.3548 0.1253; 0.9372 0.0831 0.8062; 0.8106 0.0834 0.5664; 0.9363 0.0887 0.3215; 0.8163 0.0897 0.0709; 0.6218 0.8617 0.8692; 0.6271 0.8968 0.6234; 0.6193 0.8968 0.3736; 0.6318 0.9015 0.1236; 0.5699 0.6574 0.5778; 0.6852 0.6637 0.3172; 0.5704 0.6626 0.0648; 0.6260 0.4033 0.8742; 0.6306 0.3933 0.6243; 0.6196 0.3978 0.3757; 0.6313 0.3967 0.1264; 0.6823 0.1552 0.8247; 0.5630 0.1629 0.5673; 0.6851 0.1642 0.3171; 0.5627 0.1629 0.0646; 0.3638 0.8531 0.8712; 0.3751 0.8567 0.6200; 0.3686 0.8519 0.3725; 0.3835 0.8531 0.1210; 0.4473 0.5884 0.8175; 0.3194 0.5924 0.5732; 0.4364 0.5883 0.3197; 0.3173 0.5895 0.0676; 0.3730 0.3529 0.8755; 0.3807 0.3519 0.6259; 0.3705 0.3534 0.3758; 0.3799 0.3522 0.1257; 0.4402 0.0806 0.8099; 0.3117 0.0874 0.5638; 0.4370 0.0866 0.3144; 0.3175 0.0852 0.0610; 0.1176 0.8973 0.8749; 0.1275 0.8968 0.6260; 0.1194 0.8992 0.3760; 0.1321 0.8962 0.1265; 0.1807 0.6586 0.8185; 0.0642 0.6612 0.5711; 0.1854 0.6623 0.3192; 0.0629 0.6627 0.0670; 0.1199 0.4010 0.8749; 0.1320 0.3992 0.6259; 0.1199 0.3975 0.3742; 0.1302 0.4012 0.1247; 0.1896 0.1674 0.8166; 0.0635 0.1640 0.5652; 0.1887 0.1645 0.3137; 0.0669 0.1637 0.0678"}}, "notes_on_the_results": {"doubts": ["The methods disagree widely on the polar phase's e33, in C/m²: from -0.56 to -0.13."]}, "run_times": ["one phase's search with PET-MAD, and its r²SCAN+rVV10 relaxations in our DFT code, 6 runs (95 atoms): 505 to 1,779 s each on 4 vCPUs (AMD EPYC).", "one phase's r²SCAN+rVV10 relaxations in our DFT code as a clamped film, with starts and steps from PET-MAD, 3 runs (95 atoms): 130 to 350 s each on 8 vCPUs (AMD EPYC, Intel Xeon).", "r²SCAN+rVV10 relaxations and responses to fields and strains, for 3 phases, in our DFT code (95 atoms): 4,186 s on 16 vCPUs (Intel Xeon 6975P-C).", "the phases relaxed again in r²SCAN, in our DFT code, with steps from PET-MAD (95 atoms): 685 s on 8 vCPUs (Intel Xeon).", "r²SCAN relaxations and responses to fields and strains, for 3 phases, in our DFT code (95 atoms): 1,997 s on 16 vCPUs (Intel Xeon).", "the phases relaxed again in PBEsol, in our DFT code, with steps from PET-MAD (95 atoms): 264 s on 8 vCPUs (Intel Xeon).", "PBEsol relaxations and responses to fields and strains, for 3 phases, in our DFT code (95 atoms): 1,401 s on 16 vCPUs (Intel Xeon 6975P-C).", "the phases relaxed again in LDA, in our DFT code, with steps from PET-MAD (95 atoms): 195 s on 8 vCPUs (AMD EPYC 9755).", "LDA relaxations and responses to fields and strains, for 3 phases, in our DFT code (95 atoms): 1,504 s on 16 vCPUs (Intel Xeon 6975P-C).", "HSE06 single points in our DFT code, with a search for lower electronic states (95 atoms): 1,452 s on 16 vCPUs (Intel Xeon)."]}